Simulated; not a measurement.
{"title": "Ta dissolved in NbSi₂", "series": ["Guests in NbSi₂, between the sites", "Guests in NbSi₂, on the Nb site", "Guests in NbSi₂, on the Si site", "Ta in silicides, between the sites", "Ta in silicides, on a metal's site", "Ta in silicides, on a non-metal's site"], "method": "Plane-wave PAW DFT in our DFT code, in a neutral periodic cell of the ideal crystal, of fixed size, at 0 K, with no zero-point energy or spin–orbit coupling. The learned potential PET-OMat-S 1.0 proposed starting structures, and gives none of the values. r²SCAN relaxed them with quicker settings: a 2×2×2 k-mesh, a smearing of 0.2 eV, coarser grids, larger cores for a host's late metals, and plane waves that fade out around 390 eV. r²SCAN's energies are single points at those structures, on a 5×5×5 mesh (interpolated from a coarser one) with that cutoff at 390 eV and a search for lower electronic and magnetic states, and are extrapolated from a smearing of 0.1 eV to none. PBEsol, RPBE and optB86b-vdW gave single points on the coarse mesh, with spin only where r²SCAN has moments and with those structures stretched to each one's own lattice, and take r²SCAN's correction for the mesh. Tantalum has 13 valence electrons.", "definitions": "A solution energy is that of putting one guest atom in the crystal, and is positive where that costs energy. The guest comes from body-centred cubic Ta. A removed host atom goes to a reservoir at either of two limits. Each is where the host meets that pure element (body-centred cubic Nb; diamond-cubic Si) or, if that comes first, where the other element's vacancies cost nothing. Each method has its own limits, which are named as in r²SCAN. These are outer bounds, which ignore antisites, the host's other compounds and any that the guest would form. A relaxation volume is by how much the defect would swell the crystal at a fixed shape (which the bulk modulus also assumes), from the cell's pressure. The strain energy is roughly what that swelling would take off the solution energy, and hasn't been taken off. A route's highest saddle includes the making of any vacancy, and so is its activation energy in equilibrium, along its easiest direction. Routes and sites that aren't listed aren't compared, and may be lower.", "known_errors": "These solution energies haven't been checked against measurements. Interstitials' barriers in compounds haven't been checked against measurements. In compounds, activation energies were on average 51% off the measured ones, and 9 of 10 were too high. That misses our mark for the values. In tests, a final mesh 1.6 times as dense moved 9 solution energies by 0.03 eV on average (0.9% of their size, and 0.06 eV at most). Cells of twice the size moved 15 solution energies by 0.05 eV on average (1.4% of their size, and 0.19 eV at most). VASP in our DFT code's place moved 9 solution energies by 0.01 eV on average (0.3% of their size, and 0.03 eV at most).", "doubts": ["Some of these results are doubtful; see the notes after them."], "host": {"name": "NbSi₂", "structure": "CrSi₂ type", "space_group": "P6_222 (180)", "r²SCAN lattice constants, Å": [4.795, 4.795, 6.582], "r²SCAN bulk modulus, GPa": 185, "supercell": "162 sites, at least 13.16 Å from their images", "formation energy, eV per atom": {"r²SCAN": -0.54, "PBEsol": -0.66, "RPBE": -0.53, "optB86b-vdW": -0.53}, "r²SCAN mean Bader charges, e": {"Nb": 0.9, "Si": -0.45}, "r²SCAN chemical potentials, in eV from the pure elements'": {"Nb-rich": {"Nb": 0.0, "Si": -0.8}, "Si-rich": {"Nb": -1.61, "Si": 0.0}}}, "sites": {"on the Nb site": {"solution energy, eV": {"against pure Nb": {"r²SCAN": 0.22, "PBEsol": 0.22, "RPBE": 0.23, "optB86b-vdW": 0.22}, "Nb-rich": {"r²SCAN": 0.22, "PBEsol": 0.22, "RPBE": 0.23, "optB86b-vdW": 0.22}, "Si-rich": {"r²SCAN": -1.39, "PBEsol": -1.76, "RPBE": -1.35, "optB86b-vdW": -1.37}}, "agreement": "r²SCAN, PBEsol, RPBE and optB86b-vdW put its value against pure Nb from 0.22 to 0.23 eV, a spread of 5% of r²SCAN's value.", "in r²SCAN": {"guest's nearest atoms' distances, Å": {"Si": [2.61, 2.61, 2.61, 2.61, 2.73, 2.73, 2.73, 2.73, 2.84, 2.84], "Nb": [3.24, 3.24, 3.24, 3.24]}, "guest's Bader charge, e": 0.94, "guest's Bader volume, Å³": 14.1, "guest's moment, μB": 0.0, "relaxation volume, Å³": -0.5, "those distances in the perfect crystal, Å": {"Si": [2.61, 2.61, 2.61, 2.61, 2.74, 2.74, 2.74, 2.74, 2.84, 2.84], "Nb": [3.25, 3.25, 3.25, 3.25]}, "guest's distance from the site, Å": 0.0, "largest move of a host atom, Å": 0.01, "strain energy of the fixed cell, eV": 0.0, "atoms around the guest (x y z from it, Å)": "Si -1.26 -0.66 2.19; Si 1.26 0.66 2.19; Si 1.26 -0.66 -2.19; Si -1.26 0.66 -2.19; Si 2.40 -1.31 0.00; Si -2.40 1.31 0.00; Si 2.40 1.31 0.00; Si -2.40 -1.31 0.00; Si 0.00 -2.84 0.00; Si 0.00 2.84 0.00; Nb -1.19 2.07 2.19; Nb 1.20 -2.07 2.19; Nb -1.19 -2.07 -2.19; Nb 1.20 2.07 -2.19"}}, "on the Si site": {"solution energy, eV": {"against pure Si": {"r²SCAN": 1.98, "PBEsol": 2.2, "RPBE": 1.93, "optB86b-vdW": 1.96}, "Nb-rich": {"r²SCAN": 1.18, "PBEsol": 1.21, "RPBE": 1.14, "optB86b-vdW": 1.16}, "Si-rich": {"r²SCAN": 1.98, "PBEsol": 2.2, "RPBE": 1.93, "optB86b-vdW": 1.96}}, "agreement": "r²SCAN, PBEsol, RPBE and optB86b-vdW put its value against pure Si from 1.93 to 2.20 eV, a spread of 14% of r²SCAN's value.", "in r²SCAN": {"guest's nearest atoms' distances, Å": {"Si": [2.65, 2.66, 2.76, 2.76, 2.77, 3.2, 3.2, 3.22, 3.22], "Nb": [2.7, 2.7, 2.78, 2.82, 2.82]}, "guest's Bader charge, e": 0.68, "guest's Bader volume, Å³": 14.9, "guest's moment, μB": 0.0, "relaxation volume, Å³": 8.1, "those distances in the perfect crystal, Å": {"Si": [2.56, 2.56, 2.63, 2.84, 2.84, 3.16, 3.16], "Nb": [2.61, 2.61, 2.74, 2.74, 2.84]}, "guest's distance from the site, Å": 0.11, "largest move of a host atom, Å": 0.12, "strain energy of the fixed cell, eV": 0.02, "atoms around the guest (x y z from it, Å)": "Si -1.26 0.62 2.25; Si -0.09 -1.40 -2.25; Nb 1.19 -0.74 2.31; Nb -0.05 1.40 -2.31; Si 2.40 -1.36 0.02; Si 0.02 2.76 -0.02; Si -2.40 -1.39 0.00; Nb 2.41 1.39 0.00; Nb -0.04 -2.82 -0.04; Nb -2.46 1.38 0.04; Si -1.22 -2.01 2.17; Si -2.35 -0.05 -2.17; Si 2.36 -0.05 -2.19; Si 1.14 2.08 2.19"}}, "added, as an interstitial": {"solution energy, eV": {"r²SCAN": 4.62, "PBEsol": 4.79, "RPBE": 4.59, "optB86b-vdW": 4.61}, "agreement": "r²SCAN, PBEsol, RPBE and optB86b-vdW put it from 4.59 to 4.79 eV, a spread of 4% of r²SCAN's value.", "in r²SCAN": {"form": "The guest is on a site of Nb, 0.25 Å from its centre. Empty or shared sites: Si (2.8 Å from the guest), Si (3.0 Å from the guest). An atom of Nb (2.6 Å from the guest) lies off the sites, 2.39 Å from an atom of Si. An atom of Si (3.0 Å from the guest) lies off the sites, 2.27 Å from an atom of Si. An atom of Si (4.0 Å from the guest) lies off the sites, 2.27 Å from an atom of Si.", "guest's nearest atoms' distances, Å": {"Si": [2.57, 2.61, 2.62, 2.66, 2.68, 2.73, 2.79, 2.95, 2.98], "Nb": [2.59, 3.05, 3.27, 3.32]}, "guest's Bader charge, e": 0.87, "guest's Bader volume, Å³": 14.2, "guest's moment, μB": 0.0, "relaxation volume, Å³": 22.5, "atoms around the guest (x y z from it, Å)": "Si -1.11 -0.81 2.17; Nb 1.96 -1.24 -1.16; Si -1.37 0.63 -2.12; Si 1.42 0.52 2.13; Si -2.35 1.26 0.02; Si -2.26 -1.44 -0.04; Si 0.17 2.72 -0.06; Si 2.53 1.17 -0.03; Si 0.55 -0.36 -2.88; Si 0.16 -2.98 -0.04; Nb -1.02 1.93 2.14; Nb 1.37 1.93 -2.25; Nb -1.06 -2.20 -2.25; Nb 1.39 -2.19 2.12", "strain energy of the fixed cell, eV": 0.12}}}, "compared": {"Nb-rich": {"lowest of these sites": {"r²SCAN": "Nb site", "PBEsol": "Nb site", "RPBE": "Nb site", "optB86b-vdW": "Nb site"}, "each route's highest saddle over the guest on its lowest site, eV": {"as an interstitial": {"r²SCAN": 5.4, "PBEsol": 5.46, "RPBE": 5.21, "optB86b-vdW": 5.24}, "by Nb vacancies": {"r²SCAN": 9.01, "PBEsol": 8.85, "RPBE": 8.33, "optB86b-vdW": 8.49}}, "lowest of these routes": {"r²SCAN": "as an interstitial", "PBEsol": "as an interstitial", "RPBE": "as an interstitial", "optB86b-vdW": "as an interstitial"}}, "Si-rich": {"lowest of these sites": {"r²SCAN": "Nb site", "PBEsol": "Nb site", "RPBE": "Nb site", "optB86b-vdW": "Nb site"}, "each route's highest saddle over the guest on its lowest site, eV": {"as an interstitial": {"r²SCAN": 7.01, "PBEsol": 7.43, "RPBE": 6.79, "optB86b-vdW": 6.84}, "by Nb vacancies": {"r²SCAN": 7.41, "PBEsol": 6.87, "RPBE": 6.75, "optB86b-vdW": 6.89}}, "lowest of these routes": {"r²SCAN": "as an interstitial", "PBEsol": "by Nb vacancies", "RPBE": "by Nb vacancies", "optB86b-vdW": "as an interstitial"}}}, "notes_on_the_results": {"doubts": ["The route by Nb vacancies has doubts, which its own record lists."]}, "run_times": ["r²SCAN relaxation of the perfect supercell, in our DFT code (162 atoms): 75 s on 16 vCPUs (AMD EPYC).", "r²SCAN single points at the full cutoff, on the fine mesh with a search for lower electronic states, and on the coarse mesh, in our DFT code, 13 runs (162 to 163 atoms): 31 to 47 s each on one H100.", "single points in PBEsol, RPBE, optB86b-vdW, in our DFT code, 4 runs (162 to 163 atoms): 12 to 55 s each on one H100.", "relaxations of a reference crystal or molecule in each functional, in our DFT code, 8 runs (1 to 9 atoms): 5 to 38 s each on 8 vCPUs (AMD EPYC).", "a search for single sites' forms with the learned potential PET-OMat-S 1.0, which only proposes structures, 2 runs (162 atoms): 61 to 63 s each on 4 vCPUs (Intel Xeon).", "r²SCAN relaxations of one site, in our DFT code, 2 runs (162 atoms): 238 to 241 s each on 8 vCPUs (AMD EPYC).", "a search for forms and paths with the learned potential PET-OMat-S 1.0, which only proposes structures (163 atoms): 2,134 s on 8 vCPUs (AMD EPYC).", "a stretch of the search for the lowest path, which is many r²SCAN relaxations and elastic bands, in our DFT code (163 atoms): 407 s on one H100."]}